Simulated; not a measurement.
{"formula": "PbO2", "space_group": "P4_2/mnm", "property": "relaxed structure and ground state", "method": {"name": "r²SCAN", "program": "dft", "spin_orbit_shift_from": {"band gap": "r²SCAN+SOC", "formation energy": "r²SCAN+SOC"}, "in_general": "The crystal is relaxed with density functional theory in a plane-wave PAW code, using r²SCAN, a meta-GGA functional, with spin. DFT starts from a learned potential's guess (PET-MAD or PET-OMat) where that lies near the starting structure, and from the starting structure too where the guess goes far. A few collinear magnetic orders are tried wherever a moment survives, and the relaxation keeps the starting symmetry unless such an order lowers it. All this is at 0 K, for perfectly ordered crystals, without zero-point energy, spin–orbit coupling, a Hubbard U or long-range dispersion forces."}, "values": {"volume_Å3_per_atom": 14.1, "density_g_per_cm3": 9.39, "formation_energy_eV_per_atom": -0.964, "cohesive_energy_eV_per_atom": 3.8, "band_gap_eV": 0.0, "formation_energy_with_spin_orbit_eV_per_atom": -0.877, "band_gap_with_spin_orbit_eV": 0.0, "magnetic_order": "none"}, "structure": {"cell": {"a": 4.985, "c": 3.405}, "sites": [["Pb", "2a", 0, 0, 0], ["O", "4f", 0.3073, 0.3073, 0]], "relaxed_in": "r²SCAN", "starting_structure": "a measured one from the Crystallography Open Database", "before_relaxation": {"space_group": "P4_2/mnm", "cell": {"a": 4.958, "c": 3.388}, "sites": [["Pb", "2a", 0, 0, 0], ["O", "4f", 0.3072, 0.3072, 0]]}}, "measured": ["Measured at an unlisted temperature: a = 4.958 Å and c = 3.388 Å (Bolzan et al., Acta Crystallographica B, 1997; COD 9014175). The relaxed volume is 1.6% larger. In the measured cell, the relaxed fractional coordinates put every atom within 0.01 Å of its measured place."], "notes_on_the_results": {"notes": ["Relaxed PbO₂: space group P4_2/mnm, 6 atoms in the primitive cell, 14.10 Å³ per atom, 9.39 g/cm³", "Neighbours: Pb has 6 O (2 at 2.17 and 4 at 2.18 Å) [PbO₆ octahedron, angles 77 to 103°]. O has 3 Pb (1 at 2.17 and 2 at 2.18 Å). The shortest Pb–Pb distance is 3.40 Å.", "Formation energy: −0.964 eV per atom, from fcc Pb (space group Fm-3m) and O₂ molecules.", "Magnetism: no moments survive from a start with parallel spins.", "Band gap (r²SCAN): none, or under 0.05 eV, as the valence and conduction bands touch or nearly do. The density of states at the Fermi level, averaged over about 0.1 eV, is 0.04 per eV per atom.", "Band gap in r²SCAN, with spin–orbit coupling: none, or at most 0.02 eV. Without it there is none, as the valence and conduction bands touch. The coupling raises the density of states at the Fermi level by 0.01 per eV per atom, to 0.05.", "In r²SCAN the coupling raises the formation energy by 0.087 eV per atom, to −0.877."]}, "run_times": {"this_calculation": ["r²SCAN single point, 5 runs (6 atoms): from 4 s (432 k-points) to 6 s (980 k-points) on 4 vCPUs, summing to 25 s.", "r²SCAN relaxation (6 atoms, 192 k-points, 6 steps): 8 s on 4 vCPUs (Intel Xeon Platinum 8375C).", "r²SCAN single point with band energies, 4 runs (6 atoms, 504 k-points): from 4 s (bands at 29 k-points) to 11 s (bands at 776 k-points) on 4 vCPUs (AMD EPYC 9R45), summing to 25 s.", "r²SCAN single point with density of states (6 atoms, 250 k-points, 2,000-point k-mesh for the density of states): 20 s on 4 vCPUs (AMD EPYC 7R43).", "r²SCAN+SOC single point with density of states (6 atoms, 250 k-points, 2,000-point k-mesh for the density of states): 44 s on 4 vCPUs (AMD EPYC 9R45).", "r²SCAN+SOC single point with band energies (6 atoms, 250 k-points, bands at 12 k-points): 3 s on one H100 GPU.", "Together these used 8.1 vCPU-minutes and 3 s of an H100."]}}